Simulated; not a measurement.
{"formula": "Rb2HgPoS", "space_group": "P2_1/m", "property": "relaxed structure and formation energy", "method": {"name": "r²SCAN+rVV10", "program": "our DFT code", "known_error": "On layered crystals in our tests, it missed measured formation enthalpies by 0.08 eV per atom and volumes by 1.9% on average."}, "notes": ["A learned potential took the relaxation's first steps, and DFT finished it. No distortion of lower symmetry was looked for, except any that an order of spins or orbitals brings, so the crystal may be unstable against one.", "The values with spin–orbit coupling rest on a further run, with no atom moved. All the others leave it out. In our tests on six compounds, our DFT code and VASP differed by 0.01 eV per atom on average in the coupling's effect on the formation energy.", "The hull is built from a list of measured and predicted phases of these elements, in the same method. Most of those were relaxed by a learned potential and then loosely by DFT, which in a few left the potential's cell as it was.", "Without spin–orbit coupling, which lowers free atoms of Tl, Pb, Bi and Po, the cohesive energy is too high.", "The density takes Po's mass number as 209.", "A label such as Rb1 counts that element's sites, in the structure's order.", "Our list of phases has no other structure of this formula, so none was compared.", "Nearly all the compounds of Po from which the hull is built are copies of like elements' compounds, so a missing competing phase is likelier than usual.", "Polonium has no stable isotope, so this crystal is radioactive.", "Its two gaps alone don't show whether spin–orbit coupling has inverted the bands.", "Without spin–orbit coupling, the gap in r²SCAN+rVV10 of a compound of Pb, Bi or Po can be far wider than the real one, as it is in PbTe and Bi₂Te₃.", "With spin–orbit coupling a gap in r²SCAN+rVV10 is usually too narrow, unless the bands are inverted, so it needn't be nearer the real one than the gap without."], "structure": {"cell": {"a": 8.261, "b": 4.721, "c": 10.466, "beta": 106.44}, "sites": [["Rb", "2e", 0.1886, 0.25, 0.3927], ["Rb", "2e", 0.2185, 0.25, 0.9739], ["Hg", "2e", 0.521, 0.25, 0.744], ["Po", "2e", 0.6919, 0.25, 0.2997], ["S", "2e", 0.8242, 0.25, 0.8202]], "relaxed_in": "r²SCAN+rVV10", "before_relaxation": {"source": "a guess, made by putting other elements into another crystal's structure, with its cell estimated from like compounds, by learned potentials and a fit to DFT's volumes", "space_group": "P2_1/m", "cell": {"a": 8.514, "b": 4.66, "c": 10.784, "beta": 108.08}, "sites": [["Rb", "2e", 0.1849, 0.25, 0.3877], ["Rb", "2e", 0.2122, 0.25, 0.9701], ["Hg", "2e", 0.5184, 0.25, 0.7477], ["Po", "2e", 0.6948, 0.25, 0.3001], ["S", "2e", 0.8153, 0.25, 0.8225]]}}, "values": {"formation_energy_eV_per_atom": -0.872, "energy_above_hull_meV_per_atom": 15, "cohesive_energy_eV_per_atom": 2.46, "band_gap_eV": 0.83, "gap_is_direct": true, "least_direct_gap_eV": 0.83, "density_g_per_cm3": 5.2, "volume_Å3_per_atom": 39.15, "magnetic_order": "none", "formation_energy_with_spin_orbit_eV_per_atom": -0.858, "band_gap_with_spin_orbit_eV": 0.72, "least_direct_gap_with_spin_orbit_eV": 0.72, "dimensions_of_bonding": 2, "is_polar": false, "nearest_neighbours_Å": {"Hg–S": 2.4, "Hg–Po": 2.9, "Rb–S": 3.2}, "neighbours": {"Rb1": "2 S at 3.23 Å (94° apart)", "Rb2": "3 S (1 at 3.20 and 2 at 3.28 Å) [RbS₃, with angles of 92 and 93°]", "Hg": "1 S at 2.40 Å and 2 Po at 2.90 Å", "Po": "2 Hg at 2.90 Å (109° apart)", "S": "1 Hg at 2.40 Å and 5 Rb (1 at 3.20, 2 at 3.23 and 2 at 3.28 Å) [SHgRb₅ octahedron, angles 86 to 100°]"}, "shortest_distances_of_other_pairs_Å": {"Rb–Po": 3.89, "Rb–Hg": 3.91}, "lowest_mixture_of_other_formulas": [{"formula": "Rb2HgPo2", "space_group": "Ibam", "share_of_atoms": 0.5, "formation_energy_eV_per_atom": -0.764, "structure_is_by_analogy": true}, {"formula": "Rb2HgS2", "space_group": "Pbam", "share_of_atoms": 0.5, "formation_energy_eV_per_atom": -1.011, "structure_is_from": "our own calculations"}], "energy_above_that_mixture_meV_per_atom": 15}, "notes_on_the_results": {"notes": ["The strongest bonds, judged by their lengths, form layers, and the shortest contact between those is Rb–Hg at 3.93 Å.", "The formation energy is relative to bcc Rb, solid Hg, simple cubic Po and orthorhombic S₈.", "The relaxed crystal is itself among the listed phases, one built by analogy with a form of Rb₂HgTeS.", "No moments survive from a start with parallel spins.", "The band gap is direct, at Γ."]}, "run_times": {"relaxation_and_ground_state": ["The learned potential PET-MAD, first guess at the structure, which DFT may not use (10 atoms): 12 s on 4 vCPUs (AMD EPYC).", "Our DFT code, r²SCAN+rVV10 single point, 2 runs (10 atoms): 47 s (32 k-points) and 97 s (24 k-points, spin-polarised) on 4 vCPUs (Intel Xeon).", "Our DFT code, r²SCAN+rVV10 single point (10 atoms, 128 k-points): 20 s on 16 vCPUs (Intel Xeon).", "Our DFT code, r²SCAN+rVV10 relaxation, 2 runs (10 atoms): 34 s (96 k-points, 2 steps) and 4.3 min (50 k-points, 17 steps) on 16 vCPUs (Intel Xeon).", "Our DFT code, r²SCAN+rVV10 single point with band energies (10 atoms, 60 k-points, bands at 110 k-points): 39 s on 16 vCPUs (Intel Xeon).", "Our DFT code, r²SCAN+rVV10 single point with band energies (10 atoms, 60 k-points, bands at 5 k-points): 70 s on 4 vCPUs (Intel Xeon).", "Our DFT code, r²SCAN+rVV10+SOC single point with band energies, 2 runs (10 atoms, 32 k-points): 70 s (bands at 11 k-points) and 2.3 min (with a search for the band edges over many further k-points) on 16 vCPUs.", "Together these used 2.7 vCPU-hours."]}}